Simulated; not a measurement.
{"formula": "Ba7Sc7F34", "space_group": "C2/m", "property": "refractive index and optical absorption", "method": {"name": "r²SCAN by independent particles, moved to HSE06's gap, without excitons, local fields, phonons or spin–orbit coupling", "program": "dft", "known_error": "We have no test on magnets, and in our tests on 54 other crystals with direct gaps over 1.2 eV, it missed the refractive index measured below the gap by 3% on average."}, "notes": ["The onsets share the error of HSE06's gap. We have no test on such magnets, and in our tests on 44 magnetic insulators of 3d metals HSE06 missed the measured gap by 0.7 eV on average.", "Coordinates of k are in the reciprocal axes of the conventional cell.", "The remaining notes are on the crystal's structure and ground state.", "r²SCAN can choose the wrong magnetic order, or give one to a crystal that really has none."], "caution": "Some of these results are doubtful; see the notes after them.", "structure": {"cell": {"a": 17.226, "b": 11.656, "c": 7.916, "beta": 102.68}, "sites": [["Ba", "2a", 0, 0, 0], ["Ba", "4i", 0.2612, 0, 0.1241], ["Ba", "8j", 0.145, 0.302, 0.2896], ["Sc", "2d", 0, 0.5, 0.5], ["Sc", "4i", 0.1728, 0, 0.5332], ["Sc", "8j", 0.1073, 0.2429, 0.7961], ["F", "4i", 0.1158, 0, 0.2866], ["F", "4i", 0.2539, 0, 0.7625], ["F", "4i", 0.431, 0, 0.6818], ["F", "8j", 0.0059, 0.2053, 0.1993], ["F", "8j", 0.0806, 0.3646, 0.6061], ["F", "8j", 0.1051, 0.1255, 0.6012], ["F", "8j", 0.1225, 0.371, 0.968], ["F", "8j", 0.1333, 0.1268, 0.9914], ["F", "8j", 0.2235, 0.2628, 0.8048], ["F", "8j", 0.2406, 0.1211, 0.455]], "relaxed_in": "r²SCAN", "starting_structure": "a guess, made by putting other elements into another crystal's structure, and relaxing or resizing it with learned potentials"}, "values": {"refractive_index_at_long_wavelengths": 1.96, "electronic_permittivity": 3.85, "refractive_index_at_589_nm": 1.47, "refractive_index_at_589_nm_by_polarisation": {"along b": 1.38, "at 31° from c": 1.48, "at 19° from a": 1.54}, "birefringence_at_long_wavelengths": 0.734, "birefringence_at_589_nm": 0.163, "abbe_number": null, "onset_of_direct_absorption_at_1_per_μm_eV": 0.66, "onset_above_band_gap_eV": 0.01, "onset_of_direct_absorption_at_10_per_μm_eV": 0.66, "direct_absorption_at_589_nm_per_μm": 0.21, "efficiency_of_an_ideal_solar_cell_0.5_μm_thick_by_direct_absorption_percent": 9.2}, "ground_state": {"method": "r²SCAN", "program": "dft", "energy_above_hull_meV_per_atom": 40, "magnetic_order": "ferromagnetic", "kind_of_order_is_decided_in_this_method": false}, "notes_on_the_results": {"notes": ["Every transition is moved up by 0.50 eV, which makes the least direct gap 0.66 eV, as in HSE06. That is also its band gap, to within 0.02 eV.", "The transition across r²SCAN's least direct gap, at the zone-boundary point k = (0.5, 0.5, −0.5), is weak: its Kane energy 2|p|²/m is 0.02 eV, as a mean over polarisations. That is summed over the 2 transitions within about 0.03 eV of the lowest. No transition at that point up to 3.0 eV higher has a mean Kane energy of 1 eV. But absorption is strong just above that gap, so the transition across the least direct gap doesn't describe the edge.", "Some polarisation reaches 1 per μm at 0.66 eV, and each has done so by 1.21 eV. But they don't all reach it at once until 8.16 eV.", "Light of 589 nm lies above the direct gap, so the index there is the real part of a complex one, which we haven't tested and which can change fast with the wavelength. The mean index rises by 0.0709 from 656 to 486 nm, for an Abbe number of 6.6, which doesn't count, since the crystal absorbs at or near those wavelengths.", "Sunlight (AM1.5G) offers 61.1 mA/cm² above the band gap of 0.65 eV, of which a film 500 nm thick on a mirror, with no reflection at its front, absorbs 27.9. With only the radiative loss of a perfect absorber with that gap, a film's efficiency would be 9.2%. That is as uncertain as the absorption near the edge.", "The shift exceeds the gap that it corrects, so the strength of the absorption near the edge is uncertain. Where that absorption is strong, the index is uncertain too, even at long wavelengths. In a magnet one shift for all transitions is crude, and those within an ion's own shell, which colour many such crystals, are missing.", "The remaining notes are on the crystal's structure and ground state.", "The magnetic order is undecided, since the lowest states are too close to rank with confidence. The spins lie 7.9 Å or more apart and hardly couple, so they would be paramagnetic at all but the lowest temperatures.", "Without a U, the gap in r²SCAN of a compound with moments on an open d shell can be several times too narrow."]}, "run_times": {"this_property": ["HSE06 single point with band energies, 2 runs (48 atoms, 9 k-points, spin-polarised): 88 s (bands at 5 k-points) and 1.8 min (bands at 6 k-points) on 32 vCPUs (AMD EPYC).", "r²SCAN single point with independent-particle optics (48 atoms, 64 k-points, 421 bands, k·p interpolation between the k-points, spin-polarised): 3.9 min on 16 vCPUs (AMD EPYC).", "r²SCAN single point with independent-particle optics (48 atoms, 64 k-points, 1 k-point for the optics, 126 empty bands, spin-polarised): 3.8 min on 16 vCPUs (AMD EPYC).", "Together these used 3.8 vCPU-hours."]}}